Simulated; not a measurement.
{"formula": "Na3YU2Te6", "space_group": "C2/m", "property": "electric field gradients and quadrupole couplings", "method": {"name": "r²SCAN+rVV10", "program": "dft", "known_error": "In our tests on 74 crystals, none a known magnet or with a U, 83 quadrupole couplings lay typically 10% from the measured ones, but small ones can be far off, and in four salts with nearly degenerate d orbitals Fe's Mössbauer splittings were mostly 1.6 to 3 times too large."}, "notes": ["The gradients are for atoms at rest. Vzz is the tensor's principal value of largest size. A coupling is the size of eQVzz/h, for the isotope's tabulated quadrupole moment Q (Stone, IAEA, INDC(NDS)-0833, 2021). A site's number counts its element's sites in the structure's order.", "Spin–orbit coupling is left out, which can move the gradients at and beside U and Te. In our tests it moved some heavy elements' by next to nothing, and Bi's in Bi₂Se₃ by over half.", "The remaining notes are on the crystal's structure and ground state.", "A partly filled 5f shell has several states in r²SCAN, and a calculation can end in one that is up to 0.1 eV per atom above the lowest, with another gap and another ranking of the magnetic orders.", "The ground state's moments on uranium are the spins alone, without the orbital moments that spin–orbit coupling brings. The real moments on uranium, and their order, may be quite different, or they may vanish.", "The ground state's band edges weren't searched for again with spin–orbit coupling, so its gap with that may be too wide. The ground state's two gaps alone don't show whether spin–orbit coupling has inverted the bands.", "With spin–orbit coupling a gap in r²SCAN+rVV10 is usually too narrow, unless the bands are inverted, so it needn't be nearer the real one than the gap without.", "r²SCAN+rVV10 can choose the wrong magnetic order, or give one to a crystal that really has none."], "caution": "The crystal's structure or ground state is in some doubt; see the notes after the results.", "structure": {"cell": {"a": 7.763, "b": 13.448, "c": 7.874, "beta": 109.2}, "sites": [["Na", "2a", 0, 0, 0], ["Na", "4g", 0, 0.3316, 0], ["Y", "2d", 0, 0.5, 0.5], ["U", "4h", 0, 0.1666, 0.5], ["Te", "4i", 0.2542, 0, 0.7406], ["Te", "8j", 0.2435, 0.3369, 0.7411]], "relaxed_in": "r²SCAN+rVV10", "starting_structure": "a calculated one from the Alexandria database"}, "values": {"sites": {"Na1": {"Vzz_1e21_V_per_m2": 0.174, "asymmetry": 0.35, "Vzz_axis": "towards a neighbouring Te", "isotope": "23Na", "quadrupole_coupling_size_MHz": 0.437, "highest_NQR_line_MHz": 0.223}, "Na2": {"Vzz_1e21_V_per_m2": -0.092, "asymmetry": 0.14, "Vzz_axis": "towards a neighbouring Te", "isotope": "23Na", "quadrupole_coupling_size_MHz": 0.232, "highest_NQR_line_MHz": 0.116}, "Y": {"Vzz_1e21_V_per_m2": -0.29, "asymmetry": 0.44}, "U": {"Vzz_1e21_V_per_m2": null}, "Te1": {"Vzz_1e21_V_per_m2": 3.22, "asymmetry": 0.14}, "Te2": {"Vzz_1e21_V_per_m2": 3.19, "asymmetry": 0.19}}}, "ground_state": {"method": "r²SCAN+rVV10", "program": "dft", "energy_above_hull_meV_per_atom": 2, "magnetic_order": "antiferromagnetic"}, "notes_on_the_results": {"notes": ["In 10²¹ V/m², Vzz comes out as +1.75 (asymmetry 0.23) at U. That isn't given as a value, since the f shell may be partly filled, and this calculation can't be relied on for which of its orbitals are filled.", "The gradients are those of the magnetic state, whose order, uneven filling of the orbitals or slight distortion can give a site a gradient or an asymmetry that the structure's symmetry forbids. Where it makes a site's atoms differ, the largest is given. Vzz runs from +3.08 to +3.19 at Te2. An NQR line leaves out the hyperfine field of that order, which would split it.", "The remaining notes are on the crystal's structure and ground state.", "In r²SCAN+rVV10, a gap as narrow as this crystal's is often half the real one, or less."]}, "run_times": {"this_property": ["r²SCAN+rVV10 single point with electric field gradients, with its SCF unconverged (24 atoms, 64 k-points, spin-polarised): 18 min on 16 vCPUs (Intel Xeon).", "r²SCAN+rVV10 single point with electric field gradients (24 atoms, 64 k-points, spin-polarised): 28 min on 32 vCPUs (Intel Xeon).", "Together these used 20 vCPU-hours."]}}